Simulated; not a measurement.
{"formula": "C7H3OClF2", "space_group": "P-1", "property": "orbital make-up of the electronic states", "method": {"name": "r²SCAN+rVV10, with Löwdin's projections of the states", "program": "our DFT code", "known_error": "In our tests on 61 crystals, our DFT code and VASP agreed within 0.05 eV on a centre and 1 point on a share nine times in ten, but another choice of orbitals often changes a share by 10 to 60% of itself, and typically moves a centre by 0.1 eV, or by 0.3 for an early metal's d and 0.7 for a metal's p."}, "notes": ["Our DFT code projects the states on free atoms' orbitals, made orthogonal by Löwdin's method, and our own script averages over energy, so counts and shares are approximate.", "A shell's centre is the mean energy of the middle 80% of its filled states, over all its element's atoms, and its marks are the means around their 10% and 90% points. Its count includes its share of the bonds, so a formally empty shell has one too.", "What a shell has below the lowest energy that is counted, as in the 2s bands of N, O and F, is left out, so its count can be short.", "Energies are from the valence-band top, and states are counted down to −12 eV. A shell may have gaps between its marks, so its centre is a mean and needn't be a level. Weight in a distant band can pull a mark far out, and the centre too.", "The shares of the highest filled and the lowest empty state are means over any states that are degenerate with them. Those within 0.3 eV can differ, since a flatter band nearby can outweigh that state.", "The rest of the states lies in shells that aren't named, such as most elements' outer s, or in no orbital, as between the atoms.", "The remaining notes are on the crystal's structure and ground state.", "In a crystal of molecules, the gap in r²SCAN+rVV10 was typically 35 to 45% narrower than by G₀W₀ in our tests."], "values": {"filled_shells": {"C 2p": {"electrons_per_atom": 2.6, "centre_eV": -5.01, "lower_mark_eV": -9.8, "upper_mark_eV": -0.7}, "H 1s": {"electrons_per_atom": 0.7, "centre_eV": -5.47, "lower_mark_eV": -9.8, "upper_mark_eV": -3.2}, "O 2p": {"electrons_per_atom": 4.5, "centre_eV": -3.85, "lower_mark_eV": -6.8, "upper_mark_eV": -1.0}, "Cl 3p": {"electrons_per_atom": 5.1, "centre_eV": -2.34, "lower_mark_eV": -6.3, "upper_mark_eV": -1.1}, "F 2p": {"electrons_per_atom": 5.2, "centre_eV": -5.81, "lower_mark_eV": -9.1, "upper_mark_eV": -2.9}}, "shares_within_0.3_eV_of_the_valence_band_top_percent": {"C 2p": 80, "F 2p": 19, "the rest": 1}, "shares_within_0.3_eV_of_the_conduction_band_bottom_percent": {"C 2p": 72, "O 2p": 18, "Cl 3p": 4, "F 2p": 2, "the rest": 4}, "shares_of_the_highest_filled_state_percent": {"C 2p": 79, "F 2p": 20, "the rest": 1}, "shares_of_the_lowest_empty_state_percent": {"C 2p": 72, "O 2p": 17, "Cl 3p": 5, "F 2p": 2, "the rest": 4}}, "structure": {"cell": {"a": 6.793, "b": 6.989, "c": 7.977, "alpha": 95.18, "beta": 104.26, "gamma": 116.26}, "sites": [["C", "2i", 0.0497, 0.2667, 0.4319], ["C", "2i", 0.1345, 0.2745, 0.6107], ["C", "2i", 0.1567, 0.2381, 0.313], ["C", "2i", 0.3332, 0.2528, 0.6749], ["C", "2i", 0.3546, 0.2166, 0.3755], ["C", "2i", 0.411, 0.2509, 0.8632], ["C", "2i", 0.442, 0.2246, 0.5535], ["H", "2i", 0.0863, 0.2322, 0.174], ["H", "2i", 0.404, 0.7917, 0.3985], ["H", "2i", 0.4387, 0.1934, 0.2827], ["O", "2i", 0.309, 0.241, 0.9671], ["Cl", "2i", 0.3098, 0.7361, 0.0627], ["F", "2i", 0.0202, 0.3017, 0.7156], ["F", "2i", 0.1441, 0.7166, 0.6228]], "relaxed_in": "r²SCAN+rVV10", "starting_structure": "a measured one from the Crystallography Open Database"}, "ground_state": {"method": "r²SCAN+rVV10", "program": "our DFT code", "energy_above_hull_meV_per_atom": 282, "magnetic_order": "none"}, "notes_on_the_results": {"notes": ["The remaining notes are on the crystal's structure and ground state.", "Its volume ends 5% smaller than in the measured structure from which it began. The calculation leaves out thermal and zero-point expansion."]}, "run_times": {"this_property": ["Our DFT code, r²SCAN+rVV10 single point with density of states (28 atoms, 80 k-points, 720-point k-mesh for the density of states): 1.7 min on 16 vCPUs (Intel Xeon)."]}}